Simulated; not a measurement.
{"series": "elimination from an adsorbed fragment, as the site's atoms change (reaction: SiH₂CH₃* + H* → SiH₂* + CH₄(g); crystal: Si; face: (110); cover of the other sites: H; site: two bonded surface atoms)", "what_changes": "the site's atoms", "about": "These values are gathered from the members' own records, and the series may have further members that aren't given here. A pair of members is compared in the methods that have both. The methods disagree on it if two put it in opposite orders, each by more than any stated margin, and it's otherwise too close to tell if one is within that margin. Signs are counted likewise. A percentage is null where the mean size is within the margin. Agreement between methods doesn't show that they're right.", "quantities": [{"quantity": "the barrier from the lowest earlier minimum on the surface to the saddle, in eV", "methods_and_checks": ["Plane-wave PAW DFT on slabs in VASP 6.6.1, with no zero-point terms. A learned potential proposed the structures, r²SCAN+rVV10 converged them, and any other method is a single point on those. This sort of step hasn't been checked against measurements. Where 17 of our saddles' energies from the gas were set against experiments, mostly for small molecules on silicon and metals, r²SCAN+rVV10 was off by 0.38 eV on average (70% of their mean size), and too low in 16. On the same structures the error was 0.30 eV (55%) in rev-vdW-DF2, 0.28 eV (51%) in RPBE. These checks, and any counts of repeated searches, are from calculations in our DFT code, another code. On our DFT code's structures for 81 cases, VASP's barriers and energies differed from that code's by a mean 0.016 eV in r²SCAN+rVV10 (1.4% of their mean size), by 0.009 eV or less in HSE06-D3(BJ) and RPBE (under 1%), and by 0.031 eV in rev-vdW-DF2 (3%). In the 38 quickest of 64 cases that were repeated whole, r²SCAN+rVV10's values differed by a median 0.013 eV (1%). But three of those searches ended with another path or site, and had values up to fourfold, or 1.5 eV, apart. RPBE has no dispersion term, so can put a state that dispersion binds, as it does a large adsorbed molecule, far too high. The methods' agreement is therefore also counted without it. A value “on a cluster” is a hybrid's on the slab, corrected to the named method on a cluster that is cut from it, and so isn't independent of that hybrid's."], "members": [{"member": "at two bonded surface atoms (Ge–SiH₂CH₃ and Ge–H)", "note": "Its own record lists a doubt.", "r²SCAN+rVV10": 2.56, "CCSD(T) on a cluster": 2.85, "HSE06-D3(BJ)": 2.58, "rev-vdW-DF2": 2.37, "RPBE": 2.44, "ωB97M-V on a cluster": 2.81}, {"member": "at two bonded surface atoms (Si–SiH₂CH₃ and Si–H)", "note": "Its own record lists a doubt.", "r²SCAN+rVV10": 2.87, "CCSD(T) on a cluster": 3.11, "HSE06-D3(BJ)": 2.81, "rev-vdW-DF2": 2.68, "RPBE": 2.74, "ωB97M-V on a cluster": 3.01}], "agreement": {"margin": 0.03, "all methods but CCSD(T) on a cluster and RPBE and ωB97M-V on a cluster": {"on_each_member's_sign": {"agree": 2, "disagree": 0}, "on_each_pair's_order": {"agree": 1, "disagree": 0}}, "all methods": {"on_each_member's_sign": {"agree": 2, "disagree": 0}, "on_each_pair's_order": {"agree": 1, "disagree": 0}}, "HSE06-D3(BJ) against r²SCAN+rVV10": {"on_each_member's_sign": {"agree": 2, "disagree": 0}, "on_each_pair's_order": {"agree": 1, "disagree": 0}, "mean_difference": -0.02, "mean_absolute_difference_as_percent_of_the_mean_size": 1.5, "mean_absolute_difference_in_changes_between_members_as_percent_of_their_mean_size": 25.8}, "rev-vdW-DF2 against r²SCAN+rVV10": {"on_each_member's_sign": {"agree": 2, "disagree": 0}, "on_each_pair's_order": {"agree": 1, "disagree": 0}, "mean_difference": -0.19, "mean_absolute_difference_as_percent_of_the_mean_size": 7.0, "mean_absolute_difference_in_changes_between_members_as_percent_of_their_mean_size": 0.0}, "CCSD(T) on a cluster against r²SCAN+rVV10": {"on_each_member's_sign": {"agree": 2, "disagree": 0}, "on_each_pair's_order": {"agree": 1, "disagree": 0}, "mean_difference": 0.265, "mean_absolute_difference_as_percent_of_the_mean_size": 9.8, "mean_absolute_difference_in_changes_between_members_as_percent_of_their_mean_size": 16.1}, "RPBE against r²SCAN+rVV10": {"on_each_member's_sign": {"agree": 2, "disagree": 0}, "on_each_pair's_order": {"agree": 1, "disagree": 0}, "mean_difference": -0.125, "mean_absolute_difference_as_percent_of_the_mean_size": 4.6, "mean_absolute_difference_in_changes_between_members_as_percent_of_their_mean_size": 3.2}, "ωB97M-V on a cluster against r²SCAN+rVV10": {"on_each_member's_sign": {"agree": 2, "disagree": 0}, "on_each_pair's_order": {"agree": 1, "disagree": 0}, "mean_difference": 0.195, "mean_absolute_difference_as_percent_of_the_mean_size": 7.2, "mean_absolute_difference_in_changes_between_members_as_percent_of_their_mean_size": 35.5}}}, {"quantity": "the largest rise on the whole way from the reactants to the products, any desorption included, in eV", "methods_and_checks": ["Plane-wave PAW DFT on slabs in VASP 6.6.1, with no zero-point terms. A learned potential proposed the structures, r²SCAN+rVV10 converged them, and any other method is a single point on those. This sort of step hasn't been checked against measurements. Where 17 of our saddles' energies from the gas were set against experiments, mostly for small molecules on silicon and metals, r²SCAN+rVV10 was off by 0.38 eV on average (70% of their mean size), and too low in 16. On the same structures the error was 0.30 eV (55%) in rev-vdW-DF2, 0.28 eV (51%) in RPBE. These checks, and any counts of repeated searches, are from calculations in our DFT code, another code. On our DFT code's structures for 81 cases, VASP's barriers and energies differed from that code's by a mean 0.016 eV in r²SCAN+rVV10 (1.4% of their mean size), by 0.009 eV or less in HSE06-D3(BJ) and RPBE (under 1%), and by 0.031 eV in rev-vdW-DF2 (3%). In the 38 quickest of 64 cases that were repeated whole, r²SCAN+rVV10's values differed by a median 0.013 eV (1%). But three of those searches ended with another path or site, and had values up to fourfold, or 1.5 eV, apart. RPBE has no dispersion term, so can put a state that dispersion binds, as it does a large adsorbed molecule, far too high. The methods' agreement is therefore also counted without it. A value “on a cluster” is a hybrid's on the slab, corrected to the named method on a cluster that is cut from it, and so isn't independent of that hybrid's."], "members": [{"member": "at two bonded surface atoms (Ge–SiH₂CH₃ and Ge–H)", "note": "Its own record lists a doubt.", "r²SCAN+rVV10": 2.56, "CCSD(T) on a cluster": 2.85, "HSE06-D3(BJ)": 2.58, "rev-vdW-DF2": 2.37, "RPBE": 2.44, "ωB97M-V on a cluster": 2.81}, {"member": "at two bonded surface atoms (Si–SiH₂CH₃ and Si–H)", "note": "Its own record lists a doubt.", "r²SCAN+rVV10": 2.87, "CCSD(T) on a cluster": 3.11, "HSE06-D3(BJ)": 2.81, "rev-vdW-DF2": 2.68, "RPBE": 2.74, "ωB97M-V on a cluster": 3.01}], "agreement": {"margin": 0.03, "all methods but CCSD(T) on a cluster and RPBE and ωB97M-V on a cluster": {"on_each_member's_sign": {"agree": 2, "disagree": 0}, "on_each_pair's_order": {"agree": 1, "disagree": 0}}, "all methods": {"on_each_member's_sign": {"agree": 2, "disagree": 0}, "on_each_pair's_order": {"agree": 1, "disagree": 0}}, "HSE06-D3(BJ) against r²SCAN+rVV10": {"on_each_member's_sign": {"agree": 2, "disagree": 0}, "on_each_pair's_order": {"agree": 1, "disagree": 0}, "mean_difference": -0.02, "mean_absolute_difference_as_percent_of_the_mean_size": 1.5, "mean_absolute_difference_in_changes_between_members_as_percent_of_their_mean_size": 25.8}, "rev-vdW-DF2 against r²SCAN+rVV10": {"on_each_member's_sign": {"agree": 2, "disagree": 0}, "on_each_pair's_order": {"agree": 1, "disagree": 0}, "mean_difference": -0.19, "mean_absolute_difference_as_percent_of_the_mean_size": 7.0, "mean_absolute_difference_in_changes_between_members_as_percent_of_their_mean_size": 0.0}, "CCSD(T) on a cluster against r²SCAN+rVV10": {"on_each_member's_sign": {"agree": 2, "disagree": 0}, "on_each_pair's_order": {"agree": 1, "disagree": 0}, "mean_difference": 0.265, "mean_absolute_difference_as_percent_of_the_mean_size": 9.8, "mean_absolute_difference_in_changes_between_members_as_percent_of_their_mean_size": 16.1}, "RPBE against r²SCAN+rVV10": {"on_each_member's_sign": {"agree": 2, "disagree": 0}, "on_each_pair's_order": {"agree": 1, "disagree": 0}, "mean_difference": -0.125, "mean_absolute_difference_as_percent_of_the_mean_size": 4.6, "mean_absolute_difference_in_changes_between_members_as_percent_of_their_mean_size": 3.2}, "ωB97M-V on a cluster against r²SCAN+rVV10": {"on_each_member's_sign": {"agree": 2, "disagree": 0}, "on_each_pair's_order": {"agree": 1, "disagree": 0}, "mean_difference": 0.195, "mean_absolute_difference_as_percent_of_the_mean_size": 7.2, "mean_absolute_difference_in_changes_between_members_as_percent_of_their_mean_size": 35.5}}}, {"quantity": "the reaction energy, in eV", "methods_and_checks": ["Plane-wave PAW DFT on slabs in VASP 6.6.1, with no zero-point terms. A learned potential proposed the structures, r²SCAN+rVV10 converged them, and any other method is a single point on those. This sort of step hasn't been checked against measurements. Where 17 of our saddles' energies from the gas were set against experiments, mostly for small molecules on silicon and metals, r²SCAN+rVV10 was off by 0.38 eV on average (70% of their mean size), and too low in 16. On the same structures the error was 0.30 eV (55%) in rev-vdW-DF2, 0.28 eV (51%) in RPBE. These checks, and any counts of repeated searches, are from calculations in our DFT code, another code. On our DFT code's structures for 81 cases, VASP's barriers and energies differed from that code's by a mean 0.016 eV in r²SCAN+rVV10 (1.4% of their mean size), by 0.009 eV or less in HSE06-D3(BJ) and RPBE (under 1%), and by 0.031 eV in rev-vdW-DF2 (3%). In the 38 quickest of 64 cases that were repeated whole, r²SCAN+rVV10's values differed by a median 0.013 eV (1%). But three of those searches ended with another path or site, and had values up to fourfold, or 1.5 eV, apart. RPBE has no dispersion term, so can put a state that dispersion binds, as it does a large adsorbed molecule, far too high. The methods' agreement is therefore also counted without it. A value “on a cluster” is a hybrid's on the slab, corrected to the named method on a cluster that is cut from it, and so isn't independent of that hybrid's."], "members": [{"member": "at two bonded surface atoms (Ge–SiH₂CH₃ and Ge–H)", "note": "Its own record lists a doubt.", "r²SCAN+rVV10": 1.3, "HSE06-D3(BJ)": 1.4, "rev-vdW-DF2": 1.24, "RPBE": 0.94}, {"member": "at two bonded surface atoms (Si–SiH₂CH₃ and Si–H)", "note": "Its own record lists a doubt.", "r²SCAN+rVV10": 1.43, "HSE06-D3(BJ)": 1.49, "rev-vdW-DF2": 1.38, "RPBE": 1.02}], "agreement": {"margin": 0.03, "all methods but RPBE": {"on_each_member's_sign": {"agree": 2, "disagree": 0}, "on_each_pair's_order": {"agree": 1, "disagree": 0}}, "all methods": {"on_each_member's_sign": {"agree": 2, "disagree": 0}, "on_each_pair's_order": {"agree": 1, "disagree": 0}}, "HSE06-D3(BJ) against r²SCAN+rVV10": {"on_each_member's_sign": {"agree": 2, "disagree": 0}, "on_each_pair's_order": {"agree": 1, "disagree": 0}, "mean_difference": 0.08, "mean_absolute_difference_as_percent_of_the_mean_size": 5.9, "mean_absolute_difference_in_changes_between_members_as_percent_of_their_mean_size": 30.8}, "rev-vdW-DF2 against r²SCAN+rVV10": {"on_each_member's_sign": {"agree": 2, "disagree": 0}, "on_each_pair's_order": {"agree": 1, "disagree": 0}, "mean_difference": -0.055, "mean_absolute_difference_as_percent_of_the_mean_size": 4.0, "mean_absolute_difference_in_changes_between_members_as_percent_of_their_mean_size": 7.7}, "RPBE against r²SCAN+rVV10": {"on_each_member's_sign": {"agree": 2, "disagree": 0}, "on_each_pair's_order": {"agree": 1, "disagree": 0}, "mean_difference": -0.385, "mean_absolute_difference_as_percent_of_the_mean_size": 28.2, "mean_absolute_difference_in_changes_between_members_as_percent_of_their_mean_size": 38.5}}}]}